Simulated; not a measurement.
{"formula": "NaTl3F6", "space_group": "Fm-3m", "property": "band gap", "method": {"name": "HSE06, without phonons or spin–orbit coupling, but for the values that name the coupling", "program": "dft"}, "notes": ["The change that spin–orbit coupling makes to the gap is from HSE06 made self-consistent with it."], "values": {"band_gap_eV": 4.87, "gap_type": "direct", "valence_top_at": "X", "conduction_bottom_at": "X", "least_direct_gap_eV": 4.87, "band_gap_with_spin_orbit_eV": 4.8, "least_direct_gap_with_spin_orbit_eV": 4.8}, "structure": {"cell": {"a": 8.773}, "sites": [["Na", "4a", 0, 0, 0], ["Tl", "4b", 0.5, 0.5, 0.5], ["Tl", "8c", 0.25, 0.25, 0.25], ["F", "24e", 0.2537, 0, 0]], "relaxed_in": "r²SCAN", "starting_structure": "a calculated one from the Materials Project"}, "ground_state": {"method": "r²SCAN", "program": "dft", "energy_above_hull_meV_per_atom": 0, "band_gap_eV": 4.05, "band_gap_with_spin_orbit_eV": 3.98, "magnetic_order": "none"}, "notes_on_the_results": {"on_the_method": {"known_error": "In our tests on ten ionic halides to which it gave 4 to 6 eV, HSE06 was 1.1 to 2.6 eV narrower than the measured band gap."}}, "run_times": {"this_property": ["HSE06 single point with band energies, 3 runs (10 atoms, 3×3×3 k-mesh): from 5 s to 14 s (both of those: bands at 1 k-point) on 16 vCPUs, summing to 25 s.", "HSE06+SOC single point with band energies (10 atoms, 3×3×3 k-mesh, bands at 1 k-point): 19 s on 16 vCPUs (AMD EPYC).", "Together these used 12 vCPU-minutes."]}}